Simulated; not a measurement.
{"formula": "Mg2Pt3In", "space_group": "P-3m1", "property": "Bader charges", "method": {"name": "r²SCAN, with Bader's analysis of the density", "program": "our DFT code", "known_error": "In our tests on over 100 crystals, our DFT code's and VASP's mean charges of an element differed by 0.01 e in the median, and by about 0.3 e at most, in perchlorates, where our DFT code's match a calculation with all the electrons."}, "notes": ["Sites are numbered by element in the order of the structure's list, and are given only where an element's atoms differ by 0.05 e or more.", "A Bader charge is not an oxidation state: in a salt it's usually smaller, and in an alloy it also counts how the atoms share the space.", "Our own script averages the atoms' charges, and gives any maximum of the density on a bond between two like atoms of a non-metal or metalloid to those atoms.", "Electrons between the atoms, as in an electride, count as an atom's unless the density has a maximum there.", "The values leave out spin–orbit coupling."], "caution": "The crystal's structure or ground state is in some doubt; see the notes after the results.", "structure": {"cell": {"a": 4.514, "c": 5.537}, "sites": [["Mg", "2d", "1/3", "2/3", 0.1633], ["Pt", "1a", 0, 0, 0], ["Pt", "2d", "1/3", "2/3", 0.6733], ["In", "1b", 0, 0, 0.5]], "relaxed_in": "r²SCAN", "starting_structure": "a calculated one from the Alexandria database"}, "values": {"mean_charges_e": {"Mg": 1.64, "Pt": -1.37, "In": 0.85}, "charges_of_unlike_sites_e": {"Pt1": -1.41, "Pt2": -1.36}, "mean_basin_volumes_Å3": {"Mg": 5.2, "Pt": 24.3, "In": 14.5}}, "ground_state": {"method": "r²SCAN", "program": "our DFT code", "energy_above_hull_meV_per_atom": 42, "magnetic_order": "none"}, "notes_on_the_results": {"notes": ["The remaining notes are on the crystal's structure and ground state.", "Another structure of this formula, one from Alexandria in space group Cmmm, lies 35 meV per atom below the crystal."]}, "run_times": {"this_property": ["Our DFT code, r²SCAN single point with Bader charges (6 atoms, 972 k-points): 26 s on 4 vCPUs (Intel Xeon)."]}}